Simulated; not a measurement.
{"film": "amorphous In–Ga–Zn oxide (In:Ga:Zn = 2:1:1)", "defect": "two H in an oxygen vacancy", "method": "Plane-wave PAW DFT in VASP 6.6.1, with the potentials In_d, Ga_d_GW, Zn, O and H, at 450 eV, in a periodic amorphous cell of about 72 metal atoms, made self-consistent at the one k-point (¼, ¼, ¼). Each run begins with a rough one in PBEsol, which in a charged cell gives a BRMIX warning, as it starts from neutral atoms. Every run is a single point at a structure that r²SCAN relaxed in our DFT code, in a cell that a learned potential had quenched. A defect's structure is a minimum from a search about one site. It needn't be the lowest there, nor its charge the stable one. The cell has one defect for about 100 O, and a uniform background cancels any charge. Its O are matched to the perfect film's by the least movement, which also names any vacant site, and a distance from the defect is from the nearest of that site and its H. r²SCAN and LAK are meta-GGAs, and HSE06 is a screened hybrid. A shift is a core electron's binding energy, as XPS sees it, less its element's mean in the perfect cell. An initial-state shift has no hole, and is that of the depth of r²SCAN's 1s level, for the metals too. A shift with the hole comes from the cost in total energy of taking an electron from one atom's O 1s, In 3d, Ga 2p or Zn 2p shell and out of the cell, while the valence electrons relax, without spin, and the atoms and the other core electrons are held. That cost less the 1s level's depth is set against its mean over eight O, or two atoms of that metal, drawn at random from the perfect cell, and the difference is added to the initial-state shift. A defect's cell is aligned with the perfect one on the levels of the half of the atoms that lie furthest from the defect. The atoms described are any hydroxyl's O, the nearest metal to any H on metal and, where electrons are trapped, the nearby metal or pair of metals whose spheres gain most s electrons in r²SCAN. Beside an H, those must also match the metals that hold the electrons in our DFT code. If that leaves no O or no metal, the most changed one is added, which is that within 4 Å whose 1s level the defect moves most, up or down. In, Ga and Zn count as bonded to O within 2.65, 2.35 and 2.5 Å, and to H within 2.45, 2.2 and 2.25, and H to O within 1.3.", "film's_making": "The film is modelled by 8 cubic, periodic and stoichiometric cells of 171 atoms, with no surface and no hydrogen of their own. A learned potential cooled each from a melt, at 10 K/ps from 1,900 to 700 K, at no pressure. r²SCAN relaxed the cells to zero pressure, though a cube keeps a shear stress of about 1 GPa, and aged them: it put a vacancy (neutral, and +2) or a proton at each O, or a hydride beside each metal atom, relaxed, undid that and relaxed again, and kept any form that was over 0.04 eV lower with no O–O or metal–metal bond. A wider search can still find lower ones. A sputtered or ALD film isn't made so, and its structure may differ.", "known_errors": "An initial-state shift can have the wrong sign beside a defect: in our first 450 or so defects, r²SCAN's hole added 0.4 to 1.0 eV at a hydroxyl, and took 0.3 to 1.0 eV from a metal with trapped electrons, 0.2 ± 0.1 from a hydride's metal and 0.1 ± 0.2 from an O beside a vacancy. Beside a charged defect that was alone, with no free carriers, the shifts would be roughly 0.2 eV higher for each positive charge and lower for each negative one, which can be 100% of them, and that isn't added. The few drawn atoms leave the zero of the shifts with a hole unsure by about 0.04 eV, or 8% of a shift of 0.5 eV. In five defects' cells, a cutoff of 600 eV or four k-points moved r²SCAN's shifts by at most 0.01 eV, or 2% of their mean size. Between gases, such shifts were within about 5% of those of PySCF with all electrons, though each metal had only two or three gases. No larger cell was tried, and no second code has repeated a film.", "lab_check": "Against hydroxyls' measured O 1s shifts in eight crystalline hydroxides and oxyhydroxides, r²SCAN's were 14% (0.16 eV) off on average, mostly too small, which passes our bar of 25%. LAK's and HSE06's were 12% off. In amorphous InGaZnO₄, ZnGa₂O₄ and ZnAl₂O₄, seven separations of O 1s from a metal's line, less the same in that metal's own oxide, were 92% (0.23 eV) off in r²SCAN, which misses that bar, though the sources themselves scatter by 0.1 to 0.3 eV. The shifts of metal–metal bonds in GaSe and InSe had the right sign and were 33% too small, but are too few for a test. No shift at a vacancy or a hydride was checked.", "series": "XPS shifts: pairs of H in oxygen vacancies in amorphous In–Ga–Zn oxide (In:Ga:Zn = 2:1:1)", "cell": {"name": "cell 2, site 107", "atoms_with_no_defect": "In36 Ga18 Zn18 O99", "side_Å": 13.01, "film's_density_g/cm³": 6.1}, "charge": "+2", "hydrogen_is": "one H on metal and a hydroxyl", "metals_about_the_vacant_site_in_the_perfect_film": "In3Zn", "atoms_within_4_Å_of_the_defect_or_described_below,_by_their_numbers_in_this_cell,_xyz_in_Å": "the vacant site: -0.01 -0.01 0.13; H 170: 0.00 0.00 0.00; H 171: -0.67 1.37 2.21; O 98: 0.05 2.01 2.24; Zn 57: 0.70 -0.57 -1.47; In 31: -0.25 -1.84 1.08; O 118: -1.88 -0.55 1.74; In 6: -2.24 0.75 -0.04; In 5: 1.76 0.84 1.47; Zn 64: -0.37 2.86 4.03; O 115: -2.10 1.90 4.14; O 92: 0.82 -0.73 2.57; O 100: 0.54 -2.44 -1.01; O 167: 1.65 2.28 0.02; O 148: -1.95 0.29 -2.11; In 17: -3.18 0.32 3.24; O 82: -1.76 2.80 -0.15; O 125: 2.66 0.11 -1.32; In 10: 0.20 3.72 0.58; O 153: -3.65 1.54 1.46; O 106: 0.67 0.16 -3.21; O 117: -1.19 4.61 2.04; In 4: 0.79 -0.14 4.75; In 30: -3.05 3.56 1.57; O 81: 0.72 1.87 5.40; Ga 53: -0.87 1.16 -3.34; O 90: 3.36 -0.80 1.32; O 155: 1.39 -3.09 1.52; O 91: -1.60 -3.30 0.59; O 85: -1.20 -0.76 5.19; O 136: -3.69 -0.77 -0.41; Ga 40: 2.95 2.06 -1.24; O 80: 3.09 1.77 2.73; O 134: -0.47 2.83 -2.62; Ga 44: 2.44 -1.90 2.59", "atoms": [{"line": "O 1s of atom 98", "is": "a hydroxyl's O", "neighbours_(and_how_many_O_each_metal_has)": "Zn at 2.03 Å (4 O), In at 2.21 Å (5 O), In at 2.38 Å (7 O); H at 0.969 Å", "from_the_defect_Å": 0.97, "in_the_perfect_film": "Zn at 1.90 Å (4 O), In at 2.09 Å (6 O), In at 2.15 Å (7 O)", "moved_from_there_Å": 0.25, "initial-state_shift_in_r²SCAN_eV": 1.14, "of_which_the_change_from_the_perfect_film_eV": 1.86, "shift_with_the_hole_eV": {"r²SCAN": 1.83, "LAK": 1.99, "HSE06": 1.84}}, {"line": "Zn 2p of atom 57", "is": "the nearest metal to an H on metal", "neighbours": "O at 1.89, 1.93 and 2.08 Å; H at 1.72 Å; nearest metal In at 2.93 Å", "from_the_defect_Å": 1.72, "in_the_perfect_film": "O at 1.89, 1.92, 1.94 and 2.13 Å; nearest metal In at 2.90 Å", "moved_from_there_Å": 0.11, "initial-state_shift_in_r²SCAN_eV": 0.87, "of_which_the_change_from_the_perfect_film_eV": 0.97, "shift_with_the_hole_eV": {"r²SCAN": 0.44, "LAK": 0.39, "HSE06": 0.46}}], "other_atoms_within_4_Å": {"columns": "the atom (and its neighbours), its distance from the defect in Å, its initial-state shift in r²SCAN, and the change in that from the perfect film, in eV", "rows": ["In 31 (5 O and 1 H, was 6 O) 2.07 0.56 0.60", "O 118 (In4) 2.32 0.50 0.64", "In 6 (5 O and 1 H, was 6 O) 2.36 0.60 0.46", "In 5 (5 O and 1 H, was 6 O) 2.37 0.52 0.81", "Zn 64 (4 O) 2.37 0.14 0.38", "O 115 (InGaZn) 2.46 -0.02 0.20", "O 92 (In3Ga) 2.60 0.69 0.34", "O 100 (In3Zn) 2.69 0.39 0.45", "O 167 (In2Ga) 2.81 0.42 0.60", "O 148 (InGa2) 2.89 0.30 0.41", "In 17 (5 O, was 4 O) 2.91 0.44 0.24", "O 82 (In3Ga) 2.96 0.57 0.35", "O 125 (In2GaZn) 2.97 0.60 0.22", "In 10 (7 O) 2.99 0.15 0.37", "O 153 (In4) 3.08 0.25 0.18", "O 106 (InGaZn) 3.28 -0.21 0.17", "O 117 (In3Ga) 3.29 -0.43 0.17", "In 4 (5 O) 3.29 0.43 0.13", "In 30 (5 O) 3.30 0.25 0.09", "O 81 (InZn3) 3.52 0.06 0.06", "Ga 53 (4 O) 3.64 -0.24 0.15", "O 90 (In3Ga) 3.65 0.91 0.41", "O 155 (In2GaZn) 3.66 0.75 0.15", "O 91 (In3) 3.68 -0.07 0.26", "O 85 (In2Zn) 3.70 0.30 -0.01", "O 136 (In3Ga) 3.79 -0.10 0.12", "Ga 40 (4 O) 3.80 0.29 0.24", "O 80 (In2Zn) 3.81 -0.07 0.27", "O 134 (InGa2) 3.89 0.31 0.12", "Ga 44 (5 O) 3.95 0.41 0.19"]}, "initial-state_shifts_in_r²SCAN_of_the_cell's_97_O_other_than_a_hydroxyl's": {"mean_change_from_the_perfect_film_of_the_19_within_4_Å_eV": 0.27, "greatest_eV": {"here": 1.27, "at_the_same_sites_in_the_perfect_film": 1.22}, "number_over_+0.8_eV": {"here": 2, "at_the_same_sites_in_the_perfect_film": 1}}, "rough_addition_to_the_shifts_beside_the_defect_if_it_were_alone,_with_no_background_or_free_carriers,_as_a_point_charge_in_the_film's_calculated_static_permittivity_eV": 0.38, "mean_seconds_for_one_hole_on_16_vCPUs,_with_the_last_two_starting_from_r²SCAN's_orbitals": {"the start in PBEsol": 280, "r²SCAN": 510, "LAK": 692, "HSE06": 3062}, "run_times": ["r²SCAN ground state, with core levels and field gradients, in VASP, 2 runs (171 to 172 atoms): 487 to 604 s each on 16 vCPUs (AMD EPYC).", "single points with a core hole in r²SCAN, then LAK, then HSE06, in VASP, 2 runs (172 atoms): 3,958 to 5,133 s each on 16 vCPUs (AMD EPYC).", "LAK ground state, with core levels and field gradients, in VASP (172 atoms): 1,020 s on 16 vCPUs (AMD EPYC).", "HSE06 ground state, with core levels and field gradients, in VASP (172 atoms): 2,347 s on 16 vCPUs (Intel Xeon)."]}